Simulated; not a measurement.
{"formula": "Zr3NiRhPtAl3", "space_group": "P-6", "property": "Bader charges", "method": {"name": "r²SCAN, with Bader's analysis of the density", "program": "our DFT code", "known_error": "In our tests on over 100 crystals, our DFT code's and VASP's mean charges of an element differed by 0.01 e in the median, and by about 0.3 e at most, in perchlorates, where our DFT code's match a calculation with all the electrons."}, "notes": ["A Bader charge is not an oxidation state: in a salt it's usually smaller, and in an alloy it also counts how the atoms share the space.", "Our own script averages the atoms' charges, and gives any maximum of the density on a bond between two like atoms of a non-metal or metalloid to those atoms.", "Electrons between the atoms, as in an electride, count as an atom's unless the density has a maximum there.", "The values leave out spin–orbit coupling."], "values": {"mean_charges_e": {"Zr": 1.62, "Ni": -2.99, "Rh": -2.49, "Pt": -2.78, "Al": 1.14}, "mean_basin_volumes_Å3": {"Zr": 13.9, "Ni": 24.8, "Rh": 25.6, "Pt": 28.7, "Al": 10.5}}, "structure": {"cell": {"a": 7.131, "c": 3.456}, "sites": [["Zr", "3j", 0.0082, 0.4054, 0], ["Ni", "1a", 0, 0, 0], ["Rh", "1d", "1/3", "2/3", 0.5], ["Pt", "1f", "2/3", "1/3", 0.5], ["Al", "3k", -0.0014, 0.7542, 0.5]], "relaxed_in": "r²SCAN", "starting_structure": "a calculated one from the Open Quantum Materials Database"}, "ground_state": {"method": "r²SCAN", "program": "our DFT code", "energy_above_hull_meV_per_atom": 0, "magnetic_order": "none"}, "run_times": {"this_property": ["Our DFT code, r²SCAN single point with Bader charges (9 atoms, 686 k-points): 40 s on 4 vCPUs (AMD EPYC)."]}}